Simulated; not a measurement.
{"material": "Nb(110) on NbO(110) (niobium monoxide structure)", "family": "metal films on metallic oxides", "design": {"metal": "Nb(110)", "substrate": "NbO(110)"}, "interface": "Nb(110) on NbO(110) (niobium monoxide structure)", "metal_structure": "bcc", "model": "A clean film on a clean face, at 0 K. It is strained to a common cell with at least six of its atoms to a layer, and never to a smaller one or a multiple of that, even where the two lattices match, so it usually meets the face at many different sites. The work of adhesion is the work to part them, or twice the metal's surface energy if that is less. The contact angle follows from it by the Young–Dupré equation.", "method": "r²SCAN+rVV10 with PAW at 450 eV, in the DFT code. The learned potential PET-MAD searched for the face's reconstruction and the film's placing, and DFT relaxed the lowest that it found, with the ceramic's lower half held and the film's outer layers rigid. There is no dipole correction. Each material's crystal and surface energy, and an insulator's band edges, were calculated once beforehand, and aren't among this design's timed runs.", "check_against_measurements": {"summary": "No measurement of wetting was found for these crystals, so the values are unchecked. On insulating oxides and halides, the same method's changes were 0.73 J/m² off, against 0.84 for predicting none.", "properties": {}}, "caution": "Some of these results are doubtful; see the notes after them.", "work_of_adhesion_J_per_m2": 3.72, "work_to_part_J_per_m2": 3.72, "work_to_part_before_sides_relax_J_per_m2": 4.51, "work_to_part_by_PET_MAD_J_per_m2": 3.33, "given_back_as_sides_relax_J_per_m2": {"film": 0.36, "ceramic": 0.43}, "contact_angle_degrees": 60, "metal_surface_energy_J_per_m2": 2.48, "ceramic_surface_energy_mean_of_both_faces_J_per_m2": 2.82, "first_layer_above_highest_ceramic_atom_angstrom": 1.58, "first_layer_to_nearest_ceramic_atom": {"Nb–Nb": {"least_angstrom": 2.47, "mean_angstrom": 2.86, "film_atoms": 13, "film_atoms_near_the_least": 6, "near_means_within_angstrom": 0.35}, "Nb–O": {"least_angstrom": 1.98, "mean_angstrom": 2.64, "film_atoms": 13, "film_atoms_near_the_least": 9, "near_means_within_angstrom": 0.35}}, "in_the_top_angstrom_of_a_cell_of_the_bare_face": "1 Nb and 1 O", "area_angstrom2": 100.2, "film_principal_strains": [0.0371, -0.0323], "angle_as_laid_between_film_shortest_in_plane_bond_and_face_shortest_repeat_degrees": 8.9, "k_mesh": [4, 2, 1], "crystals": ["NbO is indexed in Pm-3m, with a = 4.208 Å, as DFT relaxed it. It started from the Crystallography Open Database's entry 1010410, which PET-MAD relaxed first."], "structure_relaxed_by_PET_MAD": {"cell_angstrom": [[-5.952, 4.208, 0.0], [-5.952, -12.625, 0.0], [0.0, 0.0, 27.358]], "elements": ["Nb", "Nb", "Nb", "Nb", "Nb", "Nb", "Nb", "Nb", "O", "O", "O", "O", "O", "O", "O", "O", "Nb", "Nb", "Nb", "Nb", "O", "O", "O", "O", "Nb", "Nb", "Nb", "Nb", "Nb", "Nb", "Nb", "Nb", "O", "O", "O", "O", "O", "O", "O", "O", "Nb", "Nb", "Nb", "Nb", "O", "O", "O", "O", "Nb", "Nb", "Nb", "Nb", "Nb", "Nb", "Nb", "Nb", "O", "O", "O", "O", "O", "O", "O", "O", "Nb", "Nb", "Nb", "Nb", "O", "O", "O", "O", "Nb", "Nb", "Nb", "Nb", "Nb", "Nb", "Nb", "Nb", "Nb", "Nb", "Nb", "Nb", "Nb", "Nb", "Nb", "Nb", "Nb", "Nb", "Nb", "Nb", "Nb", "Nb", "Nb", "Nb", "Nb", "Nb", "Nb", "Nb", "Nb", "Nb", "Nb", "Nb", "Nb", "Nb", "Nb", "Nb", "Nb", "Nb", "Nb", "Nb", "Nb", "Nb", "Nb", "Nb", "Nb", "Nb", "Nb", "Nb", "Nb", "Nb", "Nb", "Nb"], "positions_angstrom": [[-10.428, -6.314, 5.609], [-4.476, -6.314, 5.609], [-4.476, 2.104, 5.609], [-4.476, -2.105, 5.609], [-7.428, -6.312, 5.612], [-7.428, -2.103, 5.612], [-7.428, -10.52, 5.612], [-1.476, -2.103, 5.612], [-7.453, -8.418, 5.503], [-7.453, -4.209, 5.503], [-1.502, -0.0, 5.503], [-7.453, -0.0, 5.503], [-10.401, -8.418, 5.5], [-4.45, -8.418, 5.5], [-4.45, -0.001, 5.5], [-4.45, -4.209, 5.5], [-8.928, -8.418, 6.93], [-8.928, -4.21, 6.93], [-2.976, -0.001, 6.93], [-2.976, -4.21, 6.93], [-5.951, -6.314, 7.029], [-5.951, -2.105, 7.029], [-5.951, -10.522, 7.029], [-5.951, 2.103, 7.029], [-7.44, -6.313, 8.488], [-7.44, -2.104, 8.488], [-7.44, -10.521, 8.488], [-1.488, -2.104, 8.488], [-10.416, -6.313, 8.488], [-4.464, -6.313, 8.488], [-4.464, 2.104, 8.488], [-4.464, -2.104, 8.488], [-10.416, -8.417, 8.488], [-4.464, -8.417, 8.488], [-4.464, -0.0, 8.488], [-4.464, -4.208, 8.488], [-7.44, -8.417, 8.488], [-7.44, -4.208, 8.488], [-1.488, -0.0, 8.488], [-7.44, 0.0, 8.488], [-5.957, -8.467, 9.988], [-5.946, -4.165, 9.984], [0.016, 0.018, 9.967], [-5.967, -0.031, 9.966], [-9.01, -6.326, 10.007], [-2.897, -6.299, 10.009], [-2.954, 2.098, 10.0], [-3.001, -2.098, 9.999], [-10.428, -6.358, 11.736], [-4.358, -6.289, 11.506], [-4.453, 2.097, 11.516], [-4.504, -2.074, 11.546], [-7.546, -6.326, 11.502], [-7.434, -2.052, 11.736], [-7.411, -10.546, 11.55], [-1.492, -2.095, 11.507], [-7.399, -8.424, 11.474], [-7.356, -4.198, 11.432], [-1.441, -0.009, 11.404], [-7.422, 0.026, 11.452], [-10.438, -8.44, 11.458], [-4.556, -8.418, 11.452], [-4.522, 0.013, 11.414], [-4.514, -4.196, 11.479], [-8.911, -8.564, 12.896], [-8.923, -4.214, 12.78], [-2.974, -0.012, 12.79], [-2.993, -4.037, 12.897], [-5.952, -6.31, 12.691], [-5.896, -1.831, 13.236], [-6.025, -10.784, 13.231], [-5.953, 2.106, 12.939], [-6.923, -0.571, 14.795], [-9.742, 0.129, 15.253], [-9.154, -2.603, 14.802], [-12.48, 0.83, 14.692], [-11.929, -2.097, 14.658], [-11.356, -5.026, 14.696], [-10.958, -7.84, 14.795], [-8.736, -5.805, 14.821], [-14.088, -4.337, 15.263], [-13.685, -7.123, 14.691], [-13.327, -10.325, 14.546], [-16.439, -6.506, 14.552], [-10.145, 2.92, 14.695], [-5.707, 0.673, 17.06], [-8.434, 1.346, 17.215], [-8.015, -1.622, 17.192], [-11.255, 1.999, 17.133], [-10.827, -0.996, 17.256], [-10.3, -3.91, 17.153], [-9.872, -6.785, 17.194], [-13.541, -0.283, 17.157], [-13.012, -3.198, 17.264], [-12.575, -6.2, 17.136], [-12.173, -9.084, 17.06], [-15.4, -5.549, 17.216], [-14.893, -8.414, 17.098], [-6.884, -0.479, 19.528], [-9.631, 0.168, 19.528], [-9.173, -2.745, 19.528], [-12.378, 0.816, 19.528], [-11.92, -2.098, 19.528], [-11.462, -5.011, 19.528], [-11.005, -7.925, 19.528], [-8.716, -5.659, 19.528], [-14.209, -4.364, 19.528], [-13.752, -7.278, 19.528], [-13.294, -10.191, 19.528], [-16.499, -6.63, 19.528], [-10.089, 3.082, 19.528], [-5.74, 0.654, 21.858], [-8.487, 1.301, 21.858], [-8.029, -1.612, 21.858], [-11.234, 1.949, 21.858], [-10.776, -0.965, 21.858], [-10.318, -3.878, 21.858], [-9.86, -6.792, 21.858], [-13.523, -0.317, 21.858], [-13.065, -3.231, 21.858], [-12.607, -6.144, 21.858], [-12.149, -9.058, 21.858], [-15.354, -5.497, 21.858], [-14.896, -8.41, 21.858]]}, "structure_relaxed_by_DFT": {"cell_angstrom": [[-5.952, 4.208, 0.0], [-5.952, -12.625, 0.0], [0.0, 0.0, 27.358]], "elements": ["Nb", "Nb", "Nb", "Nb", "Nb", "Nb", "Nb", "Nb", "O", "O", "O", "O", "O", "O", "O", "O", "Nb", "Nb", "Nb", "Nb", "O", "O", "O", "O", "Nb", "Nb", "Nb", "Nb", "Nb", "Nb", "Nb", "Nb", "O", "O", "O", "O", "O", "O", "O", "O", "Nb", "Nb", "Nb", "Nb", "O", "O", "O", "O", "Nb", "Nb", "Nb", "Nb", "Nb", "Nb", "Nb", "Nb", "O", "O", "O", "O", "O", "O", "O", "O", "Nb", "Nb", "Nb", "Nb", "O", "O", "O", "O", "Nb", "Nb", "Nb", "Nb", "Nb", "Nb", "Nb", "Nb", "Nb", "Nb", "Nb", "Nb", "Nb", "Nb", "Nb", "Nb", "Nb", "Nb", "Nb", "Nb", "Nb", "Nb", "Nb", "Nb", "Nb", "Nb", "Nb", "Nb", "Nb", "Nb", "Nb", "Nb", "Nb", "Nb", "Nb", "Nb", "Nb", "Nb", "Nb", "Nb", "Nb", "Nb", "Nb", "Nb", "Nb", "Nb", "Nb", "Nb", "Nb", "Nb", "Nb", "Nb"], "positions_angstrom": [[-10.428, -6.314, 5.609], [-4.476, -6.314, 5.609], [-4.476, 2.104, 5.609], [-4.476, -2.105, 5.609], [-7.428, -6.312, 5.612], [-7.428, -2.103, 5.612], [-7.428, -10.52, 5.612], [-1.476, -2.103, 5.612], [-7.453, -8.418, 5.503], [-7.453, -4.209, 5.503], [-1.502, -0.0, 5.503], [-7.453, -0.0, 5.503], [-10.401, -8.418, 5.5], [-4.45, -8.418, 5.5], [-4.45, -0.001, 5.5], [-4.45, -4.209, 5.5], [-8.928, -8.418, 6.93], [-8.928, -4.21, 6.93], [-2.976, -0.001, 6.93], [-2.976, -4.21, 6.93], [-5.951, -6.314, 7.029], [-5.951, -2.105, 7.029], [-5.951, -10.522, 7.029], [-5.951, 2.103, 7.029], [-7.44, -6.313, 8.488], [-7.44, -2.104, 8.488], [-7.44, -10.521, 8.488], [-1.488, -2.104, 8.488], [-10.416, -6.313, 8.488], [-4.464, -6.313, 8.488], [-4.464, 2.104, 8.488], [-4.464, -2.104, 8.488], [-10.416, -8.417, 8.488], [-4.464, -8.417, 8.488], [-4.464, 0.0, 8.488], [-4.464, -4.208, 8.488], [-7.44, -8.417, 8.488], [-7.44, -4.208, 8.488], [-1.488, 0.0, 8.488], [-7.44, 0.0, 8.488], [-5.962, -8.438, 9.962], [-5.942, -4.188, 9.962], [0.017, 0.004, 9.972], [-5.969, -0.004, 9.972], [-8.996, -6.334, 9.993], [-2.908, -6.292, 9.993], [-2.962, 2.1, 9.982], [-2.99, -2.1, 9.982], [-10.435, -6.366, 11.769], [-4.38, -6.289, 11.47], [-4.477, 2.093, 11.493], [-4.487, -2.067, 11.508], [-7.524, -6.336, 11.471], [-7.421, -2.051, 11.768], [-7.417, -10.558, 11.508], [-1.475, -2.093, 11.493], [-7.383, -8.438, 11.444], [-7.335, -4.191, 11.443], [-1.458, -0.01, 11.392], [-7.417, 0.03, 11.442], [-10.438, -8.447, 11.442], [-4.568, -8.434, 11.444], [-4.494, 0.01, 11.392], [-4.52, -4.187, 11.444], [-8.884, -8.537, 12.881], [-8.927, -4.209, 12.695], [-2.976, -0.001, 12.825], [-3.019, -4.086, 12.881], [-5.952, -6.313, 12.656], [-5.875, -1.894, 13.193], [-6.031, -10.73, 13.192], [-5.952, 2.105, 12.934], [-6.894, -0.561, 14.726], [-9.681, 0.155, 15.243], [-9.145, -2.632, 14.795], [-12.478, 0.81, 14.709], [-11.908, -2.103, 14.635], [-11.334, -5.016, 14.708], [-10.966, -7.856, 14.726], [-8.716, -5.784, 14.797], [-14.131, -4.363, 15.244], [-13.636, -7.106, 14.697], [-13.328, -10.299, 14.554], [-16.433, -6.536, 14.555], [-10.175, 2.899, 14.697], [-5.72, 0.685, 17.023], [-8.442, 1.364, 17.182], [-7.987, -1.622, 17.162], [-11.266, 1.994, 17.104], [-10.781, -1.006, 17.212], [-10.302, -3.894, 17.129], [-9.874, -6.793, 17.162], [-13.512, -0.312, 17.13], [-13.032, -3.2, 17.213], [-12.546, -6.2, 17.104], [-12.141, -9.101, 17.022], [-15.37, -5.571, 17.182], [-14.882, -8.416, 17.079], [-6.87, -0.485, 19.452], [-9.617, 0.163, 19.452], [-9.16, -2.751, 19.452], [-12.364, 0.81, 19.452], [-11.906, -2.104, 19.452], [-11.449, -5.017, 19.452], [-10.991, -7.931, 19.452], [-8.702, -5.665, 19.452], [-14.196, -4.37, 19.452], [-13.738, -7.283, 19.452], [-13.28, -10.197, 19.452], [-16.485, -6.636, 19.452], [-10.075, 3.076, 19.452], [-5.726, 0.648, 21.783], [-8.473, 1.296, 21.783], [-8.015, -1.618, 21.783], [-11.22, 1.943, 21.783], [-10.762, -0.97, 21.783], [-10.304, -3.884, 21.783], [-9.846, -6.798, 21.783], [-13.509, -0.323, 21.783], [-13.051, -3.237, 21.783], [-12.593, -6.15, 21.783], [-12.136, -9.064, 21.783], [-15.34, -5.503, 21.783], [-14.882, -8.416, 21.783]]}, "notes_on_the_results": {"known_limit": "There is no Hubbard U, and no spin unless the metal is a magnet, so the oxide's metal ions at the cut face may be poorly described. ", "warnings": ["The ceramic's top, from which the height is taken, is at its highest O, and 0.40 Å above the bare face's. Of the atoms in its outer 1 Å, 3 of 4 O have risen by 0.16 to 0.42 Å and 1 of 4 O has sunk by 0.11 Å. The rest have kept their heights within 0.1 Å."]}, "run_times": ["search of a film's placings with PET-MAD (124 atoms): 78 s on 16 vCPUs (AMD EPYC).", "r²SCAN+rVV10 relaxation of a slab, 5 runs (52 to 124 atoms): 32 to 1,115 s each on 16 vCPUs (AMD EPYC)."]}